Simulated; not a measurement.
{"material": "amorphous Ga₂₆Ge₂₅Se₄₉", "nominal_atomic_percent": {"Ga": 26.0, "Ge": 25.0, "Se": 49.0}, "how_its_cells_were_made": "A learned potential (a NEP) cooled 6 melts of about 100 atoms (starting temperature 1200 K) at 0.7 K/ps, under 0.3 GPa, and another, PET-MAD, annealed them. VASP, in r²SCAN+rVV10 without spin, then relaxed each glass's atoms and volume at 0 K. The melts were cooled under a load, which was chosen to bring six trial glasses near their measured densities. So fast a quench leaves more disorder than a real glass has, and the composition may really crystallise or unmix.", "cell": "Number 1 of 6. One cell's values scatter about the glass's.", "atoms_in_the_cell": {"Ga": 26, "Ge": 25, "Se": 49}, "structure": {"method": "A learned potential's quench, last relaxed in r²SCAN+rVV10 by our DFT code.", "cubic_cell_side_angstrom": 13.711, "positions_angstrom": {"Ga": [[1.84, 10.91, 9.28], [1.16, 0.98, 11.16], [10.32, 1.6, 11.65], [9.01, 2.66, 3.71], [12.3, 10.49, 7.26], [3.8, 6.6, 12.78], [1.1, 8.54, 0.25], [6.62, 1.24, 10.4], [3.14, 5.43, 6.82], [3.26, 11.16, 13.18], [10.08, 3.86, 6.83], [5.26, 10.74, 7.03], [0.6, 0.21, 7.0], [13.1, 11.47, 0.43], [4.23, 2.59, 13.24], [8.71, 10.07, 5.45], [6.66, 12.39, 3.55], [10.78, 3.06, 13.54], [8.21, 8.82, 1.88], [1.0, 3.71, 0.97], [7.53, 4.51, 12.18], [13.28, 11.93, 4.6], [11.13, 5.41, 10.97], [7.44, 1.41, 0.67], [9.2, 6.48, 4.61], [1.86, 8.93, 5.64]], "Ge": [[10.78, 9.5, 12.09], [4.38, 2.26, 4.42], [5.0, 7.49, 1.06], [11.54, 11.38, 10.6], [13.67, 0.9, 3.1], [1.99, 6.29, 3.42], [1.88, 7.85, 11.67], [8.9, 11.47, 10.13], [12.06, 5.16, 3.22], [7.33, 0.04, 6.37], [6.94, 2.25, 5.05], [7.35, 6.24, 6.18], [11.13, 3.73, 9.04], [10.41, 7.46, 8.2], [8.87, 9.92, 13.54], [5.24, 9.89, 0.31], [0.45, 2.61, 6.5], [1.12, 4.04, 10.12], [4.17, 7.45, 3.42], [12.81, 2.96, 4.38], [5.04, 6.05, 5.32], [9.22, 13.13, 12.05], [7.43, 13.15, 8.86], [5.19, 4.57, 9.45], [3.35, 0.64, 0.93]], "Se": [[1.81, 3.9, 3.2], [11.7, 1.5, 9.67], [5.68, 11.54, 9.2], [8.35, 2.94, 10.51], [6.88, 13.68, 12.52], [0.27, 7.35, 2.25], [13.46, 5.79, 11.22], [6.27, 10.27, 2.5], [5.2, 12.72, 5.58], [3.28, 9.61, 3.92], [12.15, 12.82, 6.64], [10.7, 1.96, 5.4], [12.17, 12.7, 2.59], [9.82, 8.72, 3.72], [6.38, 3.56, 0.37], [9.68, 5.23, 13.03], [12.23, 9.2, 0.31], [9.56, 4.89, 2.83], [0.72, 1.28, 0.82], [4.49, 2.4, 10.68], [2.88, 3.01, 6.61], [12.82, 12.76, 12.14], [9.68, 1.58, 1.58], [9.99, 7.64, 10.8], [5.87, 6.09, 11.34], [13.31, 9.86, 9.35], [3.2, 9.94, 11.08], [13.24, 9.6, 5.19], [9.49, 12.12, 0.51], [8.0, 6.88, 8.37], [1.2, 6.56, 5.76], [3.34, 13.34, 12.37], [13.38, 4.36, 8.01], [12.49, 4.54, 0.74], [6.87, 9.9, 12.22], [5.96, 0.61, 2.39], [11.13, 5.88, 5.93], [1.59, 10.89, 1.21], [5.37, 4.4, 3.62], [9.97, 9.94, 7.5], [6.56, 9.17, 5.77], [2.57, 4.38, 12.97], [7.62, 3.8, 6.86], [1.58, 13.3, 4.61], [7.22, 6.72, 1.49], [2.97, 5.78, 9.21], [8.81, 12.42, 4.74], [2.01, 13.26, 8.81], [3.08, 9.55, 7.61]]}}, "density": {"method": "The volume that VASP's r²SCAN+rVV10 gave after the learned potential's quench.", "known_error": "It was about 4% under the measured density in 32 chalcogenide glasses and films.", "g_per_cm3": 4.83}, "thermal_conductivity": {"method": "Calculated by the harmonic theory of Allen and Feldman, in r²SCAN+rVV10 without spin, by our plane-wave PAW DFT code. That relaxed the cell's atoms again at its volume, to 0.003 eV/Å, and found its force constants by perturbation theory, at 420 eV and Γ. They were interpolated to 4×4×4 wavevectors, with the long-ranged forces of the Born charges. A mode's diffusivity sums its couplings to the others by the heat flux, and we gave that sum's delta function a Gaussian's standard deviation of 0.47 meV, which is four spacings of the lower half of the modes. The modes have Bose–Einstein statistics, and the structure is frozen at every temperature. Anharmonicity, the long free paths of sound waves, any electrons' heat and a film's interfaces are left out.", "known_error": "It usually reads low, and it failed its check on changes. For about 35 chalcogenide glasses and films at room temperature, it gave a median of about 0.75 of the measured value, and 0.6 to 1.15 for eight in ten. Most bulk selenides read about 0.7, as did Ge₂Sb₂Te₅, the best-measured film, while one laboratory's films and two Te-rich glasses mostly read high. It followed the changes among bulk Ge–Ga–Se glasses, but among like tellurides it did worse than assuming none. Other temperatures are unchecked, and many such glasses soften or crystallise below 600 K.", "at_300_k_w_per_m_k": 0.252, "along_x_y_and_z_at_300_k_w_per_m_k": [0.254, 0.232, 0.271], "by_temperature_w_per_m_k": {"100 K": 0.215, "150 K": 0.236, "200 K": 0.245, "250 K": 0.25, "300 K": 0.252, "400 K": 0.255, "500 K": 0.256, "600 K": 0.257}}, "dielectric_response": {"method": "Perturbation theory in r²SCAN+rVV10 by our DFT code, on one shifted k-point, with the ions' part from the harmonic modes at Γ. One soft mode can dominate that part in a cell.", "known_error": "These weren't checked against measurements, and defect levels in a quenched cell's gap can inflate them. In 99 chalcogenide cells the electronic constant was a median 6% above that of a method in VASP, and the static one 9%. In this cell, the program warned that the k-points may be too few for this response.", "electronic_dielectric_constant": 10.2, "static_dielectric_constant": 16.9, "mean_born_charges_e": {"Ga": 2.39, "Ge": 1.51, "Se": -2.04}}, "run_times": ["r²SCAN+rVV10 relaxation, perturbation theory with a field and Allen–Feldman sums in our DFT code (100 atoms): 2,714 s on 16 vCPUs (AMD EPYC)."]}